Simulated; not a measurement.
{"fragment": "Ni(CH2CHCH2)Cp", "formula": "NiC8H10", "covered_by": "N(CH3)2*, 3 in the cell, or 2.9 a nm²", "abbreviations": {"Cp": "cyclopentadienyl, C5H5"}, "face": "δ-Ni₂Si(100)", "about": "Part of a network of reactions for the thermal atomic layer deposition of Ni2Si on itself. The slab was cut from the crystal at rev-vdW-DF2's lattice (a = 5.016, b = 3.715, c = 7.040 Å), and is 6.9 Å thick, with its lowest 44% of atoms held and Ni outermost. In rev-vdW-DF2 it had the lowest surface energy, by only 1 to 3%, of 57 endings of 9 low-index faces that aren't polar, each in its smallest cell, at chemical potentials midway between those of the film's equilibria with its two neighbouring solids. In rev-vdW-DF2's tests of this slab with Cl, CO and an adatom, a finer k-mesh than the energies' moved an energy of adsorption by up to 0.007 eV (0.5%), a wider cell (where the site was the same) by 0.009 eV (0.7%), and more held layers by 0.07 eV (5.0%), where the percentages are of those energies' mean size. The film is taken to be this form of the crystal, though it may grow in another, or be amorphous.", "method": "Plane-wave PAW DFT in our DFT code. rev-vdW-DF2 made the structures and vibrations, from starts that learned potentials proposed, and r²SCAN+rVV10, optB88-vdW and RPBE are single points on those structures. optB88-vdW is close kin to rev-vdW-DF2, so their agreement shows little. RPBE has no dispersion, so it binds large fragments too weakly, to the slab and to each other. A star marks what is adsorbed. Energies are electronic, with no zero-point energy unless they say so. PET-MAD ran with D3 dispersion. The slab is Ni48Si24, with its lowest 32 atoms held, in a cell of 1.05 nm² by 27.5 Å, with a dipole correction. Its k-mesh is 2×2 shifted for structures and 3×3 for energies, which are extrapolated from a Gaussian smearing of 0.2 eV. Each energy had a search for lower electronic states. rev-vdW-DF2's also tested for a magnet, and the other methods have spin only where it found one. In a bond or a structure the slab's atoms are marked (s) and the layer's (l), and z is from the slab's highest atom under the layer alone. Atoms count as bonded within 1.22 times the sum of their covalent radii plus 0.1 Å, and hollows of different stacking aren't told apart. Wavenumbers are with the slab held still, so by the reduced mass the stretch of a bond to one of its atoms is too low, by up to about half where that atom is much the lighter. The layer is held still too, so the stretch of a heavy atom's bond to one of its light atoms can be several times too low. The layer's copies are spectators, and whatever the equation names is added to them. Every structure has that same count, which stay whole on the slab but are arranged anew, and its energy is taken against the layer alone, as its own search arranged it, which needn't be the lowest way. What is added can squeeze the spectators into the rest of a small cell, which can cost more than on a wide face at this coverage. Only a metal atom that is added, bare or in a complex, may bond to spectators, and not if one of its ligands is their like. Any other bond to one counts as another species, and so as another step. Whether such a layer would form, or last at a process's temperature, isn't tested here.", "the_layer_alone_in_rev-vdW-DF2": {"copies_by_their_bonds": {"N to 1 Ni and 1 Si": 3}, "it_rebuilds_the_face": "It moves atoms of the slab by up to about 0.8 Å."}, "known_errors": ["Against 9 binding energies of H, O and small molecules on Ru, Rh and Ir, derived from measurements, the mean absolute error was 0.33 eV (29% of the mean size) in rev-vdW-DF2, 0.49 (43%) in r²SCAN+rVV10, 0.33 (29%) in optB88-vdW and 0.29 (25%) in RPBE. In rev-vdW-DF2, all of them were too strong. RPBE's error is mostly that of NH₃ and two alkanes, which it binds too weakly or not at all. In rev-vdW-DF2, 7 differences between them of over 0.2 eV (0.61 on average) were 25% off, and 100% had the right sign. So rev-vdW-DF2 missed our pass mark (0.2 eV and 25%, with differences under 50% off and 85% right in sign). Trends between faces are barely tested. No measured case had a halogen, a precursor or a large ligand, or was on Mo or a compound.", "In all 26 whole reactions that were checked against tabulated enthalpies (of metal halides, carbonyls and RuO₄), all four methods put the way from the gaseous precursor to the film too far uphill, by a mean 1.6 to 1.9 eV a molecule (47% to 57% of the mean size). Their spread doesn't show this error, and how it's shared among the steps is unknown.", "That check is of clean faces. Among spectators only two values were checked, water's binding among O on Ru and CO's barrier to burning among O on Rh (with 0.44 of a layer, against the measured 0.5), and the mean absolute error was 0.18 eV (20% of the mean size) in rev-vdW-DF2, 0.33 (37%) in r²SCAN+rVV10, 0.18 (21%) in optB88-vdW and 0.27 (30%) in RPBE. These are too few for a pass.", "A lower arrangement may exist. A fragment that is no step's reactant has seldom had such a start.", "Of 161 random states and tops on covered faces, a search twice as long from another seed found one lower by over 0.1 eV for 29 (18%), by 1.12 eV at most, and only a higher one for 25. It found one for 1 of the 2 that had none.", "In 14 random cases with no spin in the narrower cells, VASP's r²SCAN+rVV10 gave the saddles' heights over their two ends within 0.008 eV of this program's on average (1.0% of their mean size), and 0.04 eV at worst."], "search": "The learned potential PET-MAD relaxed 112 starts, and then 64 changes to the lowest. The starts brought the free molecule down onto the layer or into a hole in it, or took its poses from the clean face, so a lower form may lie behind a barrier. Some were set aside, as it broke up (1 start); it bonded to a spectator (1 start). Another learned potential relaxed the lowest again. DFT relaxed 6 of the proposed structures.", "reaction": "Ni(CH2CHCH2)Cp(g) → Ni(CH2CHCH2)(Cp)*", "its_energy_eV": {"covered": {"rev-vdW-DF2": -1.33, "r²SCAN+rVV10": -1.6, "optB88-vdW": -1.21, "RPBE": 1.49, "range": "3.09 eV, 220% of their mean size (0.39 eV without RPBE)", "signs": "differ, but only by RPBE's"}, "clean": {"rev-vdW-DF2": -3.25, "r²SCAN+rVV10": -3.56, "optB88-vdW": -3.1, "RPBE": -1.29}}, "rise_from_the_clean_face_eV": {"rev-vdW-DF2": 1.92, "r²SCAN+rVV10": 1.96, "optB88-vdW": 1.9, "RPBE": 2.78, "range": "0.88 eV, 41% of their mean size (0.06 eV without RPBE)", "signs": "agree"}, "entrance": "PET-MAD pressed the molecule through the layer onto the slab and lifted it off in several ways, and DFT relaxed only the highest point of the lowest one or two, with the height of its centre held and springs that keep its bonds from stretching far, which can raise it. A point whose layer then moved by over 0.8 Å is passed over, so the easiest way in may be lower. It lay 5.7 Å from the slab, and at -0.21 eV against the free molecule in rev-vdW-DF2. So no clear barrier over the gas was seen, but the potential may hide one further in. The layer moved by up to 0.3 Å in that relaxation, so a point further in may lie higher.", "in_rev-vdW-DF2": {"bonded": "Ni to 4 Ni and 2 Si; C to 2 Ni; C to 1 Ni (×5)", "bonded_on_the_clean_face": "Ni to 3 Ni and 2 Si; C to 2 Ni; C to 1 Ni (×5)", "bonds_to_the_slab_Å": {"Ni1–Si(s)": [2.29, 2.38], "Ni1–Ni(s)": [2.58, 2.64, 2.67, 2.78], "C2–Ni(s)": [2.06, 2.14], "C5–Ni(s)": [2.31], "C10–Ni(s)": [2.1], "C12–Ni(s)": [2.09], "C16–Ni(s)": [2.12], "C18–Ni(s)": [2.15]}, "own_bonds_Å": {"C2–C5": 1.45, "Ni1–C7": 2.01, "C5–C7": 1.43, "C10–C12": 1.41, "Ni1–C14": 2.03, "C12–C14": 1.48, "C14–C16": 1.47, "C10–C18": 1.48, "C16–C18": 1.42}, "bader_charge_e": -0.61, "bader_charges_e": {"Ni1": 0.17, "C2": -0.22, "C5": -0.1, "C7": -0.14, "C10": -0.12, "C12": -0.12, "C14": -0.1, "C16": -0.13, "C18": -0.13}, "work_function_eV": {"the_layer_alone": 3.64, "with_it": 3.69}, "wavenumbers_cm-1": "98 122 144 163 169 183 195 229 259 281 287 336 339 390 459 498 567 613 677 688 711 750 756 768 790 833 858 892 900 940 972 975 981 1008 1011 1058 1066 1167 1206 1230 1262 1299 1348 1356 1377 1389 1455 2720 3012 3020 3026 3051 3086 3087 3095 3130 3161", "to_the_nearest_spectators_Å": ["H3–H(l) 1.89", "H11–H(l) 1.92", "H9–N(l) 2.28"], "structure_Å": "Ni1 0.00 0.00 0.47; C2 -0.30 -3.33 1.45; H3 -1.33 -3.70 1.67; H4 0.47 -4.02 1.81; C5 -0.10 -1.95 1.84; H6 0.83 -1.74 2.38; C7 -1.12 -0.94 1.85; H8 -1.19 -0.29 2.71; H9 -2.09 -1.24 1.46; C10 1.83 3.11 1.71; H11 2.00 4.16 1.93; C12 0.60 2.45 1.91; H13 -0.30 2.92 2.31; C14 0.85 1.00 2.02; H15 0.42 0.52 2.90; C16 2.30 0.83 1.90; H17 2.79 -0.06 2.31; C18 2.91 2.09 1.72; H19 3.95 2.34 1.97; Ni(s) -0.42 -0.66 -1.99; Ni(s) 1.21 1.23 -1.54; Si(s) 1.79 -0.89 -0.81; Si(s) -0.95 1.67 -0.78; Ni(s) 0.22 -2.52 -0.37; Ni(s) -2.47 -0.06 -0.80; Ni(s) -1.42 -4.31 -0.08; Ni(s) 0.67 3.22 -0.03; Ni(s) 3.19 0.86 -0.02; H(l) -2.79 -4.80 2.16; H(l) 3.65 4.89 2.56; N(l) -4.28 -1.60 1.98"}, "notes": ["Ni(CH2CHCH2)(Cp)* is bound differently on the clean face (Ni to 3 Ni and 2 Si; C to 2 Ni; C to 1 Ni (×5)), so the two faces' values are of unlike states."], "doubts": ["Some of these results are doubtful; see the notes after them."], "notes_on_the_results": {"doubts": ["Ni(CH2CHCH2)(Cp)* has a ring that lies on the surface, and holds its Ni by only one carbon, so it's well on the way to splitting.", "Ni(CH2CHCH2)(Cp)* on the clean face has a ring that lies on the slab, and holds its Ni by only one carbon, so it's well on the way to splitting."]}, "run_times": ["a search for a fragment's layers with the learned potential PET-MAD (144 atoms): 4,009 s on 16 vCPUs (AMD EPYC).", "anneals by molecular dynamics, and relaxations with a learned potential, and not DFT (99 atoms): 68 s on one shared H100.", "relaxations with a learned potential, and not DFT, 2 runs (99 to 118 atoms): 1 to 5 s each on one shared H100.", "rev-vdW-DF2 relaxation of a slab in our DFT code, 11 runs (99 to 118 atoms): 47 to 861 s each on 16 vCPUs (AMD EPYC, Intel Xeon).", "rev-vdW-DF2 single point on a slab in our DFT code, with a search for lower electronic states, 7 runs (99 to 118 atoms): 33 to 525 s each on 16 vCPUs (AMD EPYC, Intel Xeon).", "a search for a fragment's poses with the learned potential PET-MAD (91 atoms): 1,487 s on 16 vCPUs (AMD EPYC).", "a search for a fragment's poses among spectators with the learned potential PET-MAD (118 atoms): 2,379 s on 16 vCPUs (AMD EPYC).", "r²SCAN+rVV10 single point on a slab in our DFT code, with a search for lower electronic states, 4 runs (99 to 118 atoms): 172 to 389 s each on 16 vCPUs (AMD EPYC, Intel Xeon).", "optB88-vdW single point on a slab in our DFT code, with a search for lower electronic states, 4 runs (99 to 118 atoms): 61 to 251 s each on 16 vCPUs (AMD EPYC, Intel Xeon).", "RPBE single point on a slab in our DFT code, with a search for lower electronic states, 4 runs (99 to 118 atoms): 40 to 93 s each on 16 vCPUs (AMD EPYC, Intel Xeon).", "rev-vdW-DF2 force constants of an adsorbate by finite differences in our DFT code, 4 runs (118 atoms): 337 to 602 s each on 16 vCPUs (AMD EPYC).", "rev-vdW-DF2 relaxation with a molecule's height held in our DFT code, with the learned potential PET-MAD choosing the steps, 2 runs (118 atoms): 233 to 399 s each on 16 vCPUs (Intel Xeon)."]}